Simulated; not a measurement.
{"material": "amorphous Al₅₉B₃₆Si₅ oxide", "family": "silicate glasses and oxynitrides", "design": {"base": "Al", "second": "Si", "second_percent": 5, "third": "B", "third_percent": 36, "fourth": null, "fourth_percent": 0, "nitrogen": 0}, "nominal_atomic_percent": {"Al": 23.37, "B": 14.26, "O": 60.4, "Si": 1.98}, "method": "One cell of this glass, which learned potentials quenched from the melt and DFT then relaxed. One cell's values scatter about the glass's. Springs kept the hot anions from pairing. So fast a quench leaves more disorder than a real glass has, and the composition may really crystallise or unmix. VASP then calculated the cells in r²SCAN+rVV10 at one k-point, without spin. A cell counts as relaxed if no force is over 0.15 eV/Å. A learned potential proposes how the ions follow a strain or a field, and directions in which it slides are pinned. That can leave one cell's modulus a fifth too high. The moduli are Voigt's averages, an upper bound. Neighbours are counted within 1.32 times the cation's usual distance to its three nearest anions, and their means are over the cations. The mean bond length averages each kind of bond's median. The formation energy is from the elements' crystals and molecules, whose runs had their own cutoff and k-meshes, with no correction. The electrons' responses are plain r²SCAN's. The spectrum is of independent electrons on a finer mesh, with the empty bands raised by HSE06's shift. Tauc's line is fitted where α is 30,000 to 200,000 per cm, and no gap is given where it ends well below the cells' lowest transitions. The index is at 633 nm, from ε∞ in a finite field, with that spectrum's dispersion.", "check_against_measurements": {"summary": "Against measurements on dense films and bulk glasses of oxides and oxynitrides, this method's mean error, and its root-mean-square error in a change, were: density 1% low and 5% (45 cases); Young's modulus 18% low and 21% (29 cases); index 1% high and 3% (34 cases); dielectric constant κ 3% low and 37% (76 cases); Tauc gap 13% low and 23% (31 cases, and 1 with no value). Over amorphous materials of all sorts, they were 1% high and 2% for 50 bond lengths, and 1% high and 13% for 53 coordination numbers. No formation energy or thermal conductivity was compared.", "properties": {"density": {"bar": "met", "least_change_taken_as_resolved": "12%"}, "Young's modulus": {"bar": "missed, with an error in a change of 21% (23% among films), against a bar of 11% and 64% for predicting no change", "least_change_taken_as_resolved": "26%"}, "refractive index": {"bar": "missed, with an error in a change of 4.1% among films, against a bar of 3.5% and 19% for predicting no change", "least_change_taken_as_resolved": "7%"}, "dielectric constant κ": {"bar": "missed, with an error in a change of 37% (45% among films), against a bar of 15% and 90% for predicting no change", "least_change_taken_as_resolved": "57%"}, "Tauc gap": {"bar": "missed, with an error in a change of 23%, against a bar of 9% and 39% for predicting no change", "least_change_taken_as_resolved": "26%"}, "mean bond length": {"bar": "missed, with an error in a change of 2.7% among films, against a bar of 2% and 22% for predicting no change", "least_change_taken_as_resolved": "4%"}, "mean coordination number": {"bar": "missed, with an error in a change of 13% (15% among films), against a bar of 10% and 69% for predicting no change", "least_change_taken_as_resolved": "17%"}}}, "atoms_in_the_cell": {"Al": 23, "B": 15, "O": 61, "Si": 2}, "density_g_per_cm3": 2.796, "youngs_modulus_gpa": 105.698, "mean_coordination": 4.15, "mean_bond_length_angstrom": 1.694, "formation_energy_ev_per_atom": -2.923, "static_dielectric_constant": 7.123, "refractive_index": 1.615, "tauc_gap_ev": 6.731, "bulk_modulus_gpa": 75.862, "shear_modulus_gpa": 41.686, "electronic_dielectric_constant": 2.576, "hse06_gap_between_levels_at_gamma_ev": 5.916, "failures": [], "structure_from_the_learned_potential": {"cubic_cell_side_angstrom": 10.28, "positions_angstrom": {"Al": [[4.475, 1.355, 8.241], [0.129, 3.458, 1.049], [5.215, 3.77, 1.397], [6.515, 8.225, 2.378], [4.288, 6.752, 6.205], [7.108, 1.503, 8.617], [4.377, 10.04, 3.038], [5.479, 6.423, 0.072], [2.318, 2.886, 6.23], [7.602, 4.534, 9.719], [7.9, 0.149, 3.246], [2.055, 0.084, 8.219], [5.182, 4.558, 4.759], [2.9, 1.76, 0.652], [7.543, 2.998, 4.805], [2.696, 5.084, 0.727], [1.59, 1.341, 3.28], [0.742, 8.702, 10.023], [10.12, 1.257, 5.597], [5.905, 0.896, 0.907], [9.043, 3.665, 7.336], [6.157, 0.473, 5.658], [3.847, 6.819, 2.995]], "B": [[6.863, 8.818, 9.872], [9.823, 0.267, 8.108], [2.012, 9.738, 1.873], [3.839, 9.748, 5.871], [0.176, 4.882, 5.65], [6.928, 7.87, 5.702], [0.984, 2.758, 8.825], [5.044, 3.587, 6.712], [6.608, 7.186, 8.084], [9.391, 1.926, 2.959], [9.318, 8.118, 2.012], [7.897, 2.64, 1.802], [3.625, 3.195, 3.613], [9.587, 6.572, 9.256], [7.181, 6.08, 4.038]], "O": [[2.159, 6.632, 3.218], [2.946, 6.509, 7.248], [6.91, 10.137, 10.126], [3.203, 0.874, 9.377], [3.482, 3.495, 4.924], [3.901, 8.45, 5.765], [4.143, 5.946, 1.423], [6.105, 7.298, 6.758], [7.16, 1.251, 4.477], [8.647, 0.832, 8.277], [9.601, 8.628, 0.825], [2.124, 6.067, 9.713], [10.165, 3.471, 8.633], [1.202, 4.206, 6.202], [7.068, 8.38, 8.592], [8.413, 3.033, 3.202], [9.322, 5.107, 6.401], [5.987, 0.82, 7.367], [6.235, 4.846, 0.505], [1.617, 2.071, 7.802], [4.259, 0.811, 1.527], [0.108, 0.068, 6.857], [1.355, 2.747, 10.192], [10.121, 7.595, 8.789], [6.488, 7.893, 0.588], [6.971, 4.749, 4.429], [1.911, 8.649, 1.143], [7.578, 3.345, 8.376], [6.668, 6.045, 8.787], [4.424, 7.27, 9.271], [5.023, 4.933, 6.564], [8.601, 3.449, 0.805], [0.31, 2.499, 2.559], [2.174, 8.592, 8.778], [5.636, 1.856, 9.595], [8.283, 8.737, 2.768], [9.622, 0.808, 3.908], [4.508, 6.173, 4.509], [9.049, 5.58, 9.809], [6.759, 6.516, 2.844], [5.928, 2.969, 5.801], [1.585, 0.71, 1.456], [8.54, 1.283, 1.909], [8.911, 2.535, 5.953], [4.72, 8.308, 2.777], [0.445, 0.007, 9.142], [2.859, 2.459, 2.835], [6.5, 2.485, 1.624], [3.638, 3.512, 0.607], [9.871, 6.976, 2.524], [2.508, 9.918, 3.204], [0.174, 5.203, 4.285], [6.27, 10.101, 2.491], [1.079, 4.888, 1.671], [6.933, 9.17, 5.429], [4.05, 2.875, 7.351], [4.787, 3.806, 3.128], [1.471, 1.695, 5.072], [3.356, 0.213, 6.947], [4.537, 0.258, 4.857], [7.628, 6.968, 4.988]], "Si": [[0.75, 5.959, 2.994], [2.909, 7.102, 8.72]]}}, "structure_relaxed_by_dft": {"cubic_cell_side_angstrom": 10.253, "positions_angstrom": {"Al": [[4.448, 1.348, 8.23], [0.122, 3.473, 1.031], [5.209, 3.741, 1.378], [6.492, 8.208, 2.373], [4.283, 6.732, 6.19], [7.079, 1.476, 8.62], [4.362, 10.019, 3.039], [5.453, 6.417, 0.085], [2.327, 2.884, 6.223], [7.578, 4.538, 9.698], [7.886, 0.15, 3.239], [2.033, 0.087, 8.193], [5.171, 4.54, 4.744], [2.88, 1.76, 0.658], [7.533, 2.999, 4.793], [2.683, 5.079, 0.72], [1.569, 1.337, 3.271], [0.728, 8.663, 9.982], [10.109, 1.249, 5.59], [5.884, 0.888, 0.914], [8.995, 3.652, 7.332], [6.143, 0.496, 5.646], [3.828, 6.809, 2.998]], "B": [[6.872, 8.805, 9.842], [9.787, 0.252, 8.086], [1.997, 9.694, 1.868], [3.819, 9.725, 5.851], [0.191, 4.875, 5.663], [6.92, 7.863, 5.684], [0.983, 2.747, 8.805], [5.046, 3.583, 6.712], [6.607, 7.166, 8.06], [9.377, 1.926, 2.946], [9.281, 8.069, 2.002], [7.879, 2.637, 1.797], [3.609, 3.193, 3.591], [9.585, 6.542, 9.193], [7.183, 6.065, 4.028]], "O": [[2.147, 6.623, 3.249], [2.916, 6.483, 7.203], [6.91, 10.133, 10.093], [3.179, 0.867, 9.363], [3.487, 3.484, 4.909], [3.891, 8.427, 5.74], [4.112, 5.963, 1.415], [6.09, 7.291, 6.741], [7.146, 1.257, 4.457], [8.61, 0.826, 8.232], [9.551, 8.538, 0.791], [2.093, 6.048, 9.676], [10.126, 3.444, 8.613], [1.234, 4.22, 6.21], [7.087, 8.359, 8.566], [8.396, 3.032, 3.195], [9.307, 5.105, 6.423], [5.96, 0.811, 7.359], [6.213, 4.845, 0.514], [1.613, 2.056, 7.781], [4.238, 0.809, 1.53], [0.127, 0.052, 6.841], [1.357, 2.745, 10.173], [10.105, 7.571, 8.721], [6.462, 7.888, 0.585], [6.964, 4.732, 4.422], [1.887, 8.604, 1.136], [7.542, 3.324, 8.369], [6.667, 6.023, 8.763], [4.409, 7.227, 9.218], [5.023, 4.928, 6.556], [8.572, 3.452, 0.799], [0.316, 2.505, 2.535], [2.167, 8.57, 8.744], [5.601, 1.855, 9.585], [8.262, 8.718, 2.758], [9.621, 0.803, 3.899], [4.508, 6.157, 4.496], [9.044, 5.557, 9.763], [6.75, 6.506, 2.837], [5.925, 2.956, 5.792], [1.572, 0.695, 1.451], [8.524, 1.274, 1.899], [8.907, 2.536, 5.936], [4.707, 8.291, 2.785], [0.428, 0.004, 9.133], [2.832, 2.462, 2.816], [6.48, 2.472, 1.626], [3.628, 3.514, 0.602], [9.83, 6.944, 2.549], [2.496, 9.886, 3.203], [0.17, 5.16, 4.286], [6.253, 10.08, 2.483], [1.078, 4.889, 1.669], [6.911, 9.163, 5.401], [4.039, 2.868, 7.335], [4.772, 3.808, 3.102], [1.479, 1.702, 5.061], [3.34, 0.214, 6.93], [4.526, 0.271, 4.842], [7.63, 6.954, 4.984]], "Si": [[0.745, 5.937, 3.006], [2.884, 7.076, 8.677]]}}, "run_times": ["melt and quench on the learned potential PET-MAD-S 1.6 (with VASP's single points, to correct its pressure), 6 runs (101 atoms): 4,392 to 6,359 s each on 4 vCPUs (AMD EPYC, Intel Xeon).", "r²SCAN+rVV10 relaxation in VASP, 6 runs (101 atoms): 301 to 539 s each on 16 vCPUs (AMD EPYC).", "r²SCAN response to a field in VASP, 4 runs (101 atoms): 494 to 2,013 s each on 16 vCPUs (AMD EPYC, Intel Xeon).", "r²SCAN+rVV10 force constants in VASP, 4 runs (101 atoms): 477 to 729 s each on 16 vCPUs (AMD EPYC, Intel Xeon).", "r²SCAN+rVV10 elastic constants in VASP, 5 runs (101 atoms): 563 to 882 s each on 16 vCPUs (AMD EPYC, Intel Xeon).", "HSE06 levels in VASP, 4 runs (101 atoms): 76 to 131 s each on 16 vCPUs (AMD EPYC, Intel Xeon).", "r²SCAN optical spectrum in VASP, 4 runs (101 atoms): 408 to 486 s each on 16 vCPUs (AMD EPYC).", "r²SCAN+rVV10 elastic constants in VASP, with no result: 688 s on 16 vCPUs (Intel Xeon)."]}